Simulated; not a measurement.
{"fragment": "N2H4", "formula": "H4N2", "face": "Cu(111)", "about": "Part of a network of reactions for the thermal atomic layer deposition of Cu on itself. The slab was cut from the crystal at rev-vdW-DF2's lattice (a = 3.608 Å), and is 6.2 Å thick, with its lowest 50% of atoms held. In rev-vdW-DF2's tests of this slab with Cl, CO and an adatom, a finer k-mesh than the energies' moved an energy of adsorption by up to 0.02 eV (1.4%), a wider cell (where the site was the same) by 0.03 eV (2.2%), and more held layers by 0.04 eV (3.0%), where the percentages are of those energies' mean size.", "method": "Plane-wave PAW DFT. rev-vdW-DF2 made the structures and vibrations, from starts that learned potentials proposed, and r²SCAN+rVV10, optB88-vdW and RPBE are single points on those structures. optB88-vdW is close kin to rev-vdW-DF2, so their agreement shows little, and RPBE has no dispersion, so it binds large fragments too weakly. A star marks what is adsorbed. Each fragment is alone in its cell on a clean face, where a film that grows is crowded and rough. Energies are electronic, with no zero-point energy unless they say so. The slab is Cu64, with its lowest 32 atoms held, in a cell of 0.90 nm² by 22.5 Å, with a dipole correction. Its k-mesh is 2×2 shifted for structures and 4×4 shifted for energies, which are extrapolated from a Gaussian smearing of 0.2 eV. Each energy had a search for lower electronic states. rev-vdW-DF2's also tested for a magnet, and the other methods have spin only where it found one. Free molecules and solids were relaxed in rev-vdW-DF2 too, in cells and meshes of their own, and each method has one cutoff for them and the slab. Atoms count as bonded within 1.22 times the sum of their covalent radii plus 0.1 Å, and hollows of different stacking aren't told apart. Wavenumbers are with the slab held still, so by the reduced mass the stretch of a bond to one of its atoms is too low, by up to about half where that atom is much the lighter.", "search": "The learned potential PET-MAD relaxed 40 starts, which were made by docking it at random sites. It then tried 16 changes to the lowest. Another learned potential relaxed 96 more starts. DFT relaxed 5 of the proposed structures.", "known_errors": ["Against 9 binding energies of H, O and small molecules on Ru, Rh and Ir, derived from measurements, the mean absolute error was 0.33 eV (29% of the mean size) in rev-vdW-DF2, 0.49 (43%) in r²SCAN+rVV10, 0.33 (29%) in optB88-vdW and 0.29 (25%) in RPBE. In rev-vdW-DF2, all of them were too strong. RPBE's error is mostly that of NH₃ and two alkanes, which it binds too weakly or not at all. In rev-vdW-DF2, 7 differences between them of over 0.2 eV (0.61 on average) were 25% off, and 100% had the right sign. So rev-vdW-DF2 missed our pass mark (0.2 eV and 25%, with differences under 50% off and 85% right in sign). Trends between faces are barely tested. No measured case had a halogen, a precursor or a large ligand, or was on Mo or a compound.", "A random 75 early fragments were searched again, about three times as hard and from another seed. In rev-vdW-DF2 that found a state over 0.1 eV lower (3% of a mean formation energy) in 6 of them, by at most 0.8 eV. The larger ones among them had had about 50 to 65 starts on PET-MAD, where later ones have 112."], "adsorption_energy_eV": {"reaction": "N2H4(g) → N2H4*", "rev-vdW-DF2": -0.8, "r²SCAN+rVV10": -0.99, "optB88-vdW": -0.83, "RPBE": -0.2, "range": "0.79 eV, 112% of their mean size (0.19 eV without RPBE)", "signs": "agree"}, "formation_energy_eV": {"reaction": "2 NH3(g) → N2H4* + H2(g)", "rev-vdW-DF2": 1.09, "r²SCAN+rVV10": 1.06, "optB88-vdW": 1.05, "RPBE": 1.81, "range": "0.76 eV, 61% of their mean size (0.04 eV without RPBE)", "signs": "agree"}, "desorption": {"about": "Whole, by detailed balance with an ideal gas, assuming that every collision sticks with no barrier, on 15 sites a nm². It may react sooner. The adsorbate's atoms vibrate harmonically on a rigid slab, with imaginary modes and those under 50 cm⁻¹ raised to that, which understates the entropy of what is loosely bound.", "°C": [200, 300, 400], "rev-vdW-DF2_zero_point_change_on_adsorbing_eV": 0.06, "free_energy_of_adsorption_at_10_Pa_eV": {"rev-vdW-DF2": [0.36, 0.58, 0.81], "r²SCAN+rVV10": [0.17, 0.4, 0.62], "optB88-vdW": [0.33, 0.56, 0.78]}, "log10_rate_constant_per_s": {"rev-vdW-DF2": [8.0, 9.2, 10.1], "r²SCAN+rVV10": [6.0, 7.6, 8.7], "optB88-vdW": [7.7, 9.0, 9.9], "range": [2.0, 1.6, 1.4]}, "unbound_at_this_structure_or_too_weakly_bound_for_a_rate_in": ["RPBE"]}, "in_rev-vdW-DF2": {"bonded": "N to 1 Cu", "bonds_to_the_slab_Å": {"N4–Cu(s)": [2.09]}, "own_bonds_Å": {"N1–H2": 1.03, "N1–H3": 1.03, "N1–N4": 1.47, "N4–H5": 1.03, "N4–H6": 1.03}, "bader_charge_e": 0.11, "bader_charges_e": {"N1": -0.64, "H2": 0.34, "H3": 0.34, "N4": -0.69, "H5": 0.37, "H6": 0.37}, "work_function_eV": {"clean": 5.02, "with_it": 4.51}, "d_band_centre_of_the_bonded_atoms_when_clean_eV": -2.44, "largest_move_of_a_slab_atom_Å": 0.16, "wavenumbers_cm-1": "28 68 86 170 206 313 472 892 1062 1094 1191 1427 1569 1616 3269 3331 3336 3398", "poses_and_their_eV_above_it_on_the_structures_mesh": [["N to 1 Cu", 0.0], ["N to 1 Cu (×2)", 0.0], ["N to 1 Cu", 0.02]], "structure_Å": "N1 0.00 0.00 2.98; H2 -0.33 -0.90 2.60; H3 0.96 0.08 2.61; N4 -0.77 1.01 2.25; H5 -0.44 1.92 2.60; H6 -1.74 0.93 2.59; Cu(s) -0.75 1.01 0.16"}, "run_times": ["a search for a fragment's poses with the learned potential PET-MAD (70 atoms): 103 s on 16 vCPUs (Intel Xeon).", "relaxations with a learned potential, and not DFT (70 atoms): 4 s on one shared H100.", "rev-vdW-DF2 relaxation of a slab, 6 runs (64 to 70 atoms): 33 to 841 s each on 16 vCPUs (AMD EPYC, Intel Xeon).", "rev-vdW-DF2 single point on a slab, with a search for lower electronic states, 4 runs (64 to 70 atoms): 61 to 413 s each on 16 vCPUs (AMD EPYC, Intel Xeon).", "r²SCAN+rVV10 single point on a slab, with a search for lower electronic states, 2 runs (64 to 70 atoms): 156 to 244 s each on 16 vCPUs (AMD EPYC).", "optB88-vdW single point on a slab, with a search for lower electronic states, 2 runs (64 to 70 atoms): 51 to 54 s each on 16 vCPUs (AMD EPYC).", "RPBE single point on a slab, with a search for lower electronic states, 2 runs (64 to 70 atoms): 42 to 102 s each on 16 vCPUs (AMD EPYC, Intel Xeon).", "rev-vdW-DF2 force constants of an adsorbate by finite differences in the DFT code (70 atoms): 473 s on 16 vCPUs (AMD EPYC)."]}